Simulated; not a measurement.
{"material": "YB₂ on diamond(001)", "family": "contacts to diamond", "design": {"semiconductor": "diamond", "face": "(001)", "contact": "YB2", "termination": null}, "name": "YB₂ on diamond(001)", "semiconductor": "diamond", "semiconductor_face": "(001)", "contact": "YB2", "contact_structure": "relaxed from COD 1510853", "contact_space_group": "P6/mmm", "spin": "none, so any magnetic order is left out", "terminating_element": null, "segregated_element": null, "method": "Periodic cells of alternating semiconductor and contact, each with two interfaces and its own orientation of the contact, which takes the strain. The learned potential PET-MAD chose each cell's endings and arrangement. Our DFT code then relaxed all but the semiconductor's middle in r²SCAN (PAW, 480 eV). A barrier joins r²SCAN's Fermi level to the bulk's HSE06 band edges through the electrostatic potential in that middle, with spin–orbit coupling in the valence edge. It and the interface energy are means of the cell's two interfaces. The interface energy is against the bulk semiconductor and the strained contact, whose strain energy is the learned potential's, at the chemical potentials given, and against the pure element for any added atoms. A relaxation has settled once its forces are under 0.12 eV/Å and the next step promises under 0.03 eV, or once they are under 0.35 eV/Å and two steps have gained under 0.03 eV.", "check_against_measurements": {"summary": "This method failed its comparison with measurements on such contacts. Against published hole barriers of 38 contacts on bare or terminated diamond, it was 0.62 eV off (root mean square), and 0.31 eV too high on average. The difference between two contacts or terminations was 0.66 eV off, which ties with the 0.67 eV of predicting none. Compounds and interface energies are unchecked. That comparison came before terminated faces were made to keep their order, and a rerun of most of those cases was no better. The calculated gap is 5.30 eV, against a measured 5.47 (as quoted by Baumann and Nemanich, Journal of Applied Physics 83, 2072, 1998). So these values are this method's, and aren't known to be a real contact's.", "properties": {}}, "notes": ["with one cell, the barrier is that of the arrangement found, and another search could give a different one", "every interface is clean and at 0 K; the search lets the outer 3 to 4 Å of each crystal mix, which for a reactive metal can take up most or all of the contact, as that may be only 11 Å thick", "the search is short and can miss the lowest arrangement, and the barriers have no image lowering or band bending", "the k-mesh is shifted to leave out the zone's centre, so states at a band's very edge aren't sampled; a negative barrier means that the Fermi level lies in the band, and its size is rough", "VASP supplied the band edges' small steps from the k-mesh to the true extrema, and the spin–orbit shift"], "electron_barrier_eV": 3.78, "hole_barrier_eV": 1.51, "hse06_band_gap_eV": 5.3, "interface_energy_J_per_m2": 3.15, "values_are": "means over the cells", "cells_without_a_result": 0, "barrier_standard_error_eV": 0.14, "barrier_standard_error_is": "from the 0.14 eV by which such a contact's cells usually scatter", "chemical_potentials_against_the_elements_eV": {"C": 0.0, "Y": -0.96, "B": -0.48}, "cells": [{"contact_face": "(10-11)", "contact_strains_percent": [4.8, 1.8], "area_angstrom2": 50.7, "formula": "C160B37Y18", "electron_barrier_eV": 3.78, "hole_barrier_eV": 1.51, "interface_energy_J_per_m2": 3.15, "rough_electron_barriers_at_the_semiconductors_upper_and_lower_faces_from_the_field_in_its_middle_eV": [3.64, 3.92], "k_mesh": [4, 4, 1], "largest_force_eV_per_angstrom": 0.302, "relaxation_settled": true, "thickest_mixed_layer_angstrom": 0.0, "contact_atoms": 55, "contact_atoms_over_3.6_angstrom_from_the_semiconductors": 34, "structure_from_the_learned_potential": {"lattice_angstrom": [[5.035, 5.035, 0.0], [-5.035, 5.035, 0.0], [1.046, -2.17, 31.759]], "species": ["B", "B", "B", "Y", "Y", "Y", "B", "B", "B", "B", "B", "B", "Y", "Y", "Y", "B", "B", "B", "C", "C", "C", "C", "C", "C", "C", "C", "C", "C", "C", "C", "C", "C", "C", "C", "C", "C", "C", "C", "C", "C", "C", "C", "C", "C", "C", "C", "C", "C", "C", "C", "C", "C", "C", "C", "C", "C", "C", "C", "C", "C", "C", "C", "C", "C", "C", "C", "C", "C", "C", "C", "C", "C", "C", "C", "C", "C", "C", "C", "C", "C", "C", "C", "C", "C", "C", "C", "C", "C", "C", "C", "C", "C", "C", "C", "C", "C", "C", "C", "C", "C", "C", "C", "C", "C", "C", "C", "C", "C", "C", "C", "C", "C", "C", "C", "C", "C", "C", "C", "C", "C", "C", "C", "C", "C", "C", "C", "C", "C", "C", "C", "C", "C", "C", "C", "C", "C", "C", "C", "C", "C", "C", "C", "C", "C", "C", "C", "C", "C", "C", "C", "C", "C", "C", "C", "C", "C", "C", "C", "C", "C", "C", "C", "C", "C", "C", "C", "C", "C", "C", "C", "C", "C", "C", "C", "C", "C", "C", "C", "B", "B", "B", "B", "B", "Y", "Y", "Y", "B", "B", "B", "B", "B", "Y", "Y", "Y", "B", "B", "B", "B", "B", "B", "Y", "Y", "Y", "B", "B", "B", "B", "B", "B", "Y", "Y", "Y", "B", "B", "B"], "cartesian_positions_angstrom": [[-4.127, 4.175, -12.5], [-0.787, 4.189, -12.431], [2.578, 4.242, -12.387], [0.924, 2.042, -12.083], [-0.815, 7.058, -12.074], [2.577, 7.003, -11.982], [-2.452, 4.762, -11.698], [4.302, 4.794, -11.683], [0.844, 4.828, -11.598], [-2.499, 5.944, -10.399], [-0.588, 0.947, -10.378], [0.6, 6.087, -10.237], [0.901, 8.859, -9.832], [-0.672, 3.79, -9.687], [2.592, 3.838, -9.632], [1.078, 1.253, -9.474], [-1.078, 6.313, -9.479], [3.268, 6.334, -9.184], [1.577, 6.291, -8.968], [1.304, 5.08, -8.006], [1.213, 2.083, -7.992], [1.329, 7.474, -7.992], [-1.201, 7.11, -7.988], [-1.225, 5.496, -7.969], [-3.815, 5.492, -7.966], [-1.32, 2.09, -7.865], [3.721, 5.435, -7.866], [-2.521, 5.139, -7.19], [-2.51, 7.471, -7.194], [0.049, 7.479, -7.169], [0.03, 5.101, -7.169], [-0.019, 2.426, -7.137], [-0.02, 0.086, -7.14], [2.493, 7.502, -7.079], [2.496, 5.075, -7.074], [-0.004, 3.77, -6.306], [-0.006, 8.806, -6.31], [-2.503, 3.796, -6.291], [2.521, 3.76, -6.286], [0.035, 6.292, -6.177], [-2.514, 6.305, -6.177], [-0.011, 1.256, -6.126], [2.47, 6.298, -6.125], [1.255, 8.818, -5.384], [-1.25, 3.783, -5.384], [1.258, 3.76, -5.378], [-1.26, 8.799, -5.378], [-1.245, 6.295, -5.325], [1.249, 6.3, -5.292], [3.754, 6.293, -5.294], [1.261, 1.264, -5.302], [-1.246, 7.552, -4.456], [-1.252, 5.033, -4.46], [-3.77, 5.029, -4.458], [-1.262, 2.526, -4.451], [1.256, 2.524, -4.446], [3.775, 5.028, -4.448], [1.254, 5.024, -4.449], [1.255, 7.564, -4.441], [0.0, 0.0, -3.561], [0.0, 2.518, -3.561], [-2.518, 2.518, -3.561], [-2.518, 5.036, -3.561], [2.518, 2.518, -3.561], [2.518, 5.036, -3.561], [0.0, 5.036, -3.561], [0.0, 7.553, -3.561], [0.0, 1.259, -2.67], [0.0, 3.777, -2.67], [-2.518, 3.777, -2.67], [-2.518, 6.294, -2.67], [2.518, 3.777, -2.67], [2.518, 6.294, -2.67], [0.0, 6.294, -2.67], [0.0, 8.812, -2.67], [-3.777, 3.777, -1.78], [1.259, 1.259, -1.78], [-1.259, 1.259, -1.78], [-1.259, 3.777, -1.78], [-1.259, 6.294, -1.78], [3.777, 3.777, -1.78], [1.259, 3.777, -1.78], [1.259, 6.294, -1.78], [-3.777, 5.036, -0.89], [1.259, 2.518, -0.89], [-1.259, 2.518, -0.89], [-1.259, 5.036, -0.89], [-1.259, 7.553, -0.89], [3.777, 5.036, -0.89], [1.259, 5.036, -0.89], [1.259, 7.553, -0.89], [-2.518, 2.518, 0.0], [-2.518, 5.036, 0.0], [0.0, 0.0, 0.0], [0.0, 2.518, 0.0], [0.0, 5.036, 0.0], [0.0, 7.553, 0.0], [2.518, 2.518, 0.0], [2.518, 5.036, 0.0], [-2.518, 3.777, 0.89], [-2.518, 6.294, 0.89], [0.0, 1.259, 0.89], [0.0, 3.777, 0.89], [0.0, 6.294, 0.89], [0.0, 8.812, 0.89], [2.518, 3.777, 0.89], [2.518, 6.294, 0.89], [-1.259, 1.259, 1.78], [-1.259, 3.777, 1.78], [-3.777, 3.777, 1.78], [1.259, 1.259, 1.78], [1.259, 3.777, 1.78], [1.259, 6.294, 1.78], [-1.259, 6.294, 1.78], [3.777, 3.777, 1.78], [-1.259, 2.518, 2.67], [-1.259, 5.036, 2.67], [-3.777, 5.036, 2.67], [1.259, 2.518, 2.67], [1.259, 5.036, 2.67], [1.259, 7.553, 2.67], [-1.259, 7.553, 2.67], [3.777, 5.036, 2.67], [0.0, 0.0, 3.561], [0.0, 2.518, 3.561], [-2.518, 2.518, 3.561], [-2.518, 5.036, 3.561], [2.518, 2.518, 3.561], [2.518, 5.036, 3.561], [0.0, 5.036, 3.561], [0.0, 7.553, 3.561], [-0.004, 1.28, 4.456], [-2.511, 3.752, 4.444], [-2.51, 6.306, 4.446], [0.005, 3.762, 4.446], [-0.004, 8.8, 4.444], [2.522, 6.313, 4.448], [-0.004, 6.317, 4.441], [2.512, 3.755, 4.446], [-1.253, 6.315, 5.337], [-1.252, 3.764, 5.334], [1.261, 1.273, 5.335], [1.26, 8.794, 5.334], [3.771, 6.312, 5.344], [1.26, 3.768, 5.344], [-1.263, 8.803, 5.335], [1.257, 6.315, 5.333], [-1.255, 5.042, 6.167], [-3.786, 5.031, 6.164], [1.26, 5.046, 6.184], [3.774, 5.033, 6.178], [-1.251, 2.516, 6.275], [1.256, 2.512, 6.28], [-1.26, 7.567, 6.278], [1.262, 7.554, 6.284], [-2.518, 5.039, 6.993], [0.009, 5.05, 7.03], [5.03, 5.042, 7.024], [2.513, 5.036, 7.045], [0.003, 2.512, 7.2], [2.518, 2.522, 7.2], [-2.503, 2.516, 7.197], [-0.011, 7.569, 7.2], [-2.529, 6.202, 8.0], [-2.518, 3.88, 7.999], [-0.014, 3.866, 8.004], [-0.032, 6.255, 8.035], [0.01, 1.162, 8.045], [-0.015, 8.912, 8.038], [2.551, 6.21, 8.047], [2.494, 3.857, 8.068], [-1.272, 4.23, 8.788], [-3.753, 5.854, 8.8], [-3.76, 4.201, 8.815], [-1.281, 5.906, 8.812], [3.79, 5.854, 8.831], [1.19, 4.113, 8.872], [3.758, 4.206, 8.884], [1.258, 5.85, 8.914], [-3.636, 5.0, 10.2], [-1.127, 5.055, 10.21], [0.794, 4.783, 10.282], [3.724, 5.152, 10.327], [0.174, 7.583, 10.565], [2.031, 2.399, 10.592], [-1.409, 2.562, 10.628], [2.035, 5.632, 11.084], [0.174, 0.472, 11.272], [1.937, 6.789, 12.482], [0.253, 1.713, 12.531], [-1.4, 6.976, 12.674], [0.245, 4.539, 12.817], [-3.05, 4.527, 12.824], [3.59, 4.502, 12.931], [0.242, 7.376, 13.28], [1.96, 2.341, 13.294], [-1.408, 2.357, 13.274], [-1.41, 3.518, 14.76], [1.917, 3.534, 14.794], [0.289, 8.576, 14.789], [1.941, 6.328, 15.151], [0.265, 1.283, 15.168], [-1.414, 6.338, 15.169], [0.258, 4.121, 15.526], [3.622, 4.117, 15.56], [-3.087, 4.122, 15.524], [0.266, 5.294, 17.037], [3.624, 5.285, 17.068], [-3.091, 5.295, 17.042], [-1.41, 3.07, 17.423], [1.941, 3.08, 17.453], [0.264, 8.117, 17.437], [1.948, 5.883, 17.816], [0.263, 0.851, 17.833], [-1.423, 5.904, 17.817]]}, "structure_relaxed_in_r2scan": {"lattice_angstrom": [[5.035, 5.035, 0.0], [-5.035, 5.035, 0.0], [1.046, -2.094, 31.787]], "species": ["B", "B", "B", "Y", "Y", "Y", "B", "B", "B", "B", "B", "B", "Y", "Y", "Y", "B", "B", "B", "C", "C", "C", "C", "C", "C", "C", "C", "C", "C", "C", "C", "C", "C", "C", "C", "C", "C", "C", "C", "C", "C", "C", "C", "C", "C", "C", "C", "C", "C", "C", "C", "C", "C", "C", "C", "C", "C", "C", "C", "C", "C", "C", "C", "C", "C", "C", "C", "C", "C", "C", "C", "C", "C", "C", "C", "C", "C", "C", "C", "C", "C", "C", "C", "C", "C", "C", "C", "C", "C", "C", "C", "C", "C", "C", "C", "C", "C", "C", "C", "C", "C", "C", "C", "C", "C", "C", "C", "C", "C", "C", "C", "C", "C", "C", "C", "C", "C", "C", "C", "C", "C", "C", "C", "C", "C", "C", "C", "C", "C", "C", "C", "C", "C", "C", "C", "C", "C", "C", "C", "C", "C", "C", "C", "C", "C", "C", "C", "C", "C", "C", "C", "C", "C", "C", "C", "C", "C", "C", "C", "C", "C", "C", "C", "C", "C", "C", "C", "C", "C", "C", "C", "C", "C", "C", "C", "C", "C", "C", "C", "B", "B", "B", "B", "B", "Y", "Y", "Y", "B", "B", "B", "B", "B", "Y", "Y", "Y", "B", "B", "B", "B", "B", "B", "Y", "Y", "Y", "B", "B", "B", "B", "B", "B", "Y", "Y", "Y", "B", "B", "B"], "cartesian_positions_angstrom": [[-4.135, 4.103, -12.488], [-0.785, 4.125, -12.421], [2.593, 4.185, -12.388], [0.93, 1.989, -12.102], [-0.818, 6.978, -12.094], [2.567, 6.95, -11.981], [-2.446, 4.7, -11.702], [4.285, 4.763, -11.705], [0.866, 4.76, -11.602], [-2.5, 5.91, -10.403], [-0.589, 0.912, -10.383], [0.603, 6.023, -10.234], [0.897, 8.856, -9.849], [-0.7, 3.759, -9.708], [2.589, 3.819, -9.616], [1.079, 1.238, -9.483], [-1.085, 6.275, -9.483], [3.28, 6.328, -9.194], [1.597, 6.31, -9.003], [1.291, 5.082, -8.021], [1.212, 2.076, -8.006], [1.33, 7.475, -7.991], [-1.212, 7.119, -8.005], [-1.227, 5.492, -7.98], [-3.818, 5.49, -7.978], [-1.317, 2.098, -7.884], [3.72, 5.419, -7.878], [-2.521, 5.138, -7.187], [-2.519, 7.465, -7.187], [0.043, 7.482, -7.171], [0.029, 5.099, -7.174], [-0.021, 2.423, -7.144], [-0.021, 0.09, -7.138], [2.502, 7.506, -7.079], [2.492, 5.069, -7.077], [-0.019, 3.772, -6.312], [0.003, 8.814, -6.318], [-2.51, 3.799, -6.301], [2.526, 3.755, -6.287], [0.04, 6.292, -6.184], [-2.513, 6.299, -6.178], [-0.014, 1.259, -6.137], [2.468, 6.291, -6.13], [1.261, 8.824, -5.384], [-1.267, 3.787, -5.382], [1.25, 3.761, -5.388], [-1.249, 8.801, -5.388], [-1.245, 6.296, -5.323], [1.246, 6.293, -5.283], [3.756, 6.288, -5.29], [1.258, 1.263, -5.307], [-1.252, 7.56, -4.456], [-1.252, 5.031, -4.456], [-3.777, 5.034, -4.452], [-1.262, 2.525, -4.448], [1.258, 2.523, -4.449], [3.774, 5.02, -4.446], [1.255, 5.022, -4.446], [1.256, 7.563, -4.444], [0.0, 0.0, -3.561], [0.0, 2.518, -3.561], [-2.518, 2.518, -3.561], [-2.518, 5.036, -3.561], [2.518, 2.518, -3.561], [2.518, 5.036, -3.561], [0.0, 5.036, -3.561], [0.0, 7.553, -3.561], [0.0, 1.259, -2.67], [0.0, 3.777, -2.67], [-2.518, 3.777, -2.67], [-2.518, 6.294, -2.67], [2.518, 3.777, -2.67], [2.518, 6.294, -2.67], [0.0, 6.294, -2.67], [0.0, 8.812, -2.67], [-3.777, 3.777, -1.78], [1.259, 1.259, -1.78], [-1.259, 1.259, -1.78], [-1.259, 3.777, -1.78], [-1.259, 6.294, -1.78], [3.777, 3.777, -1.78], [1.259, 3.777, -1.78], [1.259, 6.294, -1.78], [-3.777, 5.036, -0.89], [1.259, 2.518, -0.89], [-1.259, 2.518, -0.89], [-1.259, 5.036, -0.89], [-1.259, 7.553, -0.89], [3.777, 5.036, -0.89], [1.259, 5.036, -0.89], [1.259, 7.553, -0.89], [-2.518, 2.518, 0.0], [-2.518, 5.036, 0.0], [0.0, 0.0, 0.0], [0.0, 2.518, 0.0], [0.0, 5.036, 0.0], [0.0, 7.553, 0.0], [2.518, 2.518, 0.0], [2.518, 5.036, 0.0], [-2.518, 3.777, 0.89], [-2.518, 6.294, 0.89], [0.0, 1.259, 0.89], [0.0, 3.777, 0.89], [0.0, 6.294, 0.89], [0.0, 8.812, 0.89], [2.518, 3.777, 0.89], [2.518, 6.294, 0.89], [-1.259, 1.259, 1.78], [-1.259, 3.777, 1.78], [-3.777, 3.777, 1.78], [1.259, 1.259, 1.78], [1.259, 3.777, 1.78], [1.259, 6.294, 1.78], [-1.259, 6.294, 1.78], [3.777, 3.777, 1.78], [-1.259, 2.518, 2.67], [-1.259, 5.036, 2.67], [-3.777, 5.036, 2.67], [1.259, 2.518, 2.67], [1.259, 5.036, 2.67], [1.259, 7.553, 2.67], [-1.259, 7.553, 2.67], [3.777, 5.036, 2.67], [0.0, 0.0, 3.561], [0.0, 2.518, 3.561], [-2.518, 2.518, 3.561], [-2.518, 5.036, 3.561], [2.518, 2.518, 3.561], [2.518, 5.036, 3.561], [0.0, 5.036, 3.561], [0.0, 7.553, 3.561], [0.002, 1.271, 4.452], [-2.518, 3.763, 4.451], [-2.518, 6.308, 4.449], [0.006, 3.764, 4.452], [0.002, 8.798, 4.451], [2.52, 6.306, 4.453], [-0.0, 6.309, 4.453], [2.517, 3.766, 4.452], [-1.259, 6.313, 5.339], [-1.251, 3.765, 5.333], [1.258, 1.275, 5.34], [1.259, 8.792, 5.342], [3.776, 6.304, 5.344], [1.262, 3.769, 5.347], [-1.26, 8.801, 5.34], [1.261, 6.308, 5.343], [-1.25, 5.04, 6.172], [-3.775, 5.032, 6.17], [1.262, 5.042, 6.194], [3.773, 5.029, 6.193], [-1.249, 2.515, 6.278], [1.26, 2.522, 6.288], [-1.259, 7.565, 6.284], [1.262, 7.547, 6.294], [-2.511, 5.037, 7.002], [0.012, 5.05, 7.04], [5.04, 5.032, 7.035], [2.51, 5.032, 7.061], [-0.002, 2.515, 7.208], [2.52, 2.519, 7.213], [-2.499, 2.514, 7.206], [-0.01, 7.563, 7.214], [-2.516, 6.2, 7.995], [-2.51, 3.868, 7.999], [-0.016, 3.861, 8.012], [-0.017, 6.251, 8.05], [0.019, 1.159, 8.044], [-0.003, 8.903, 8.044], [2.554, 6.215, 8.057], [2.497, 3.857, 8.079], [-1.274, 4.222, 8.801], [-3.735, 5.853, 8.81], [-3.749, 4.198, 8.822], [-1.274, 5.895, 8.814], [3.805, 5.848, 8.843], [1.186, 4.101, 8.894], [3.767, 4.21, 8.898], [1.279, 5.864, 8.929], [-3.589, 4.999, 10.205], [-1.223, 5.061, 10.212], [0.79, 4.78, 10.296], [3.732, 5.145, 10.33], [0.173, 7.609, 10.612], [2.035, 2.368, 10.644], [-1.377, 2.543, 10.638], [2.018, 5.646, 11.069], [0.197, 0.426, 11.286], [1.914, 6.824, 12.476], [0.274, 1.756, 12.551], [-1.401, 7.046, 12.678], [0.239, 4.563, 12.83], [-3.05, 4.524, 12.849], [3.609, 4.566, 12.968], [0.25, 7.41, 13.332], [1.948, 2.373, 13.339], [-1.387, 2.37, 13.285], [-1.406, 3.548, 14.791], [1.901, 3.536, 14.824], [0.311, 8.579, 14.818], [1.946, 6.338, 15.166], [0.265, 1.295, 15.196], [-1.408, 6.351, 15.194], [0.26, 4.134, 15.537], [3.628, 4.137, 15.589], [-3.078, 4.14, 15.542], [0.272, 5.316, 17.07], [3.625, 5.319, 17.1], [-3.087, 5.327, 17.068], [-1.405, 3.078, 17.455], [1.949, 3.095, 17.481], [0.268, 8.121, 17.459], [1.953, 5.903, 17.823], [0.263, 0.876, 17.844], [-1.41, 5.943, 17.826]]}}], "notes_on_the_results": {"notes": ["the chemical potentials given are in the middle of the range that the two crystals allow; the search could add or remove atoms at those, as if from a reservoir, and the interface energy includes what that gained; had the two crystals been their only source, with pure elements left over, the same cells would give about 3.2 J/m², or less if those elements reacted in turn"]}, "run_times": ["structure search with the learned potential PET-MAD, 3 runs (215 to 233 atoms): 940 to 1,368 s each on 16 vCPUs (AMD EPYC).", "r²SCAN relaxation in our DFT code (215 atoms): 225 s on 16 vCPUs (AMD EPYC).", "r²SCAN single point in our DFT code (215 atoms): 320 s on 16 vCPUs (AMD EPYC)."]}